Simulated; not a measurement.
{"formula": "LaCo5P3", "space_group": "Cmcm", "property": "vacancy", "of": {"defect": "P vacancy", "site": ["P", "8f", 0, 0.3817, 0.535], "charge": 0}, "method": {"name": "r²SCAN supercell, relaxed in a fixed cell", "program": "dft", "known_error": "In 25 pure metals the vacancy's energy was 0.3 eV from the measured one on average and up to 1.1 eV off; no alloy or metallic compound was checked, and of magnetic compounds only two oxides, whose O vacancies were 0.3 and 0.9 eV too high."}, "notes": ["It is in a ferromagnetic supercell of 90 atoms that repeats every 10.7 Å.", "In the compound the chemical potential of P is at most its element's, and wherever it is lower, the vacancy costs less by as much.", "An element's sites are numbered in the order in which the structure lists them.", "The remaining notes are on the crystal's structure and ground state.", "r²SCAN can give a metal moments that are too large, or that the real one lacks, and can choose the wrong order."], "caution": "The crystal's structure or ground state is in some doubt; see the notes after the results.", "structure": {"cell": {"a": 3.623, "b": 11.489, "c": 11.32}, "sites": [["La", "4c", 0, 0.1638, 0.25], ["Co", "4a", 0, 0, 0], ["Co", "8f", 0, 0.1968, 0.5671], ["Co", "8f", 0, 0.45, 0.1479], ["P", "4c", 0, 0.8826, 0.25], ["P", "8f", 0, 0.3817, 0.535]], "relaxed_in": "r²SCAN", "starting_structure": "a calculated one from the Materials Project"}, "values": {"formation_energy_with_its_atom_put_in_its_element_eV": 3.93, "the_same_with_no_atom_moved_eV": 4.37, "element_as": "black P (space group Cmce; measured enthalpies usually start from red P or else from white P, which lies higher)", "change_of_net_moment_muB": 0.8}, "ground_state": {"method": "r²SCAN", "program": "dft", "energy_above_hull_meV_per_atom": 0, "magnetic_order": "ferromagnetic"}, "notes_on_the_results": {"notes": ["Of the sites that DFT relaxed, the cheapest is P2.", "Relaxing moves the nearest atoms: 7 Co by between 0.29 Å inwards and 0.08 Å outwards. The only distance that shortens by 0.4 Å or more, to under 3.6 Å, is Co–Co, from 3.79 to 3.33 Å.", "A learned potential (PET-OMat) gave DFT its first guesses, and found no other low minimum by pushing the atoms around this vacancy. From the undistorted crystal, DFT reached the same energy. Also relaxed: P1, 0.60 eV higher (its largest move is Co's 0.16 Å). That comparison is only on the relaxation's coarser k-points.", "The remaining notes are on the crystal's structure and ground state.", "Learned potentials relaxed some other structures of this formula and put them higher, and DFT didn't calculate them, so one may still be lower."]}, "run_times": {"this_property": ["The learned potential PET-OMat, relaxations of a supercell with a vacancy (89 atoms, 2 defect positions): 37 s on 16 vCPUs (AMD EPYC).", "r²SCAN relaxation in a fixed cell, 4 runs (16 k-points, spin-polarised): from 2.6 min (90 atoms, 5 steps) to 17 min (89 atoms, 14 steps) on 16 vCPUs, summing to 27 min.", "r²SCAN single point, 4 runs (spin-polarised): from 57 s (89 atoms, 16 k-points) to 7.2 min (89 atoms, 128 k-points) on 16 vCPUs, summing to 14 min.", "r²SCAN single point (18 atoms, 80 k-points, spin-polarised): 44 s on 4 vCPUs (Intel Xeon).", "Together these used 11 vCPU-hours.", "Its runs, timed or not, include those on the perfect crystal, but not any shared ones behind its element's energy."]}}